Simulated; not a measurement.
{"formula": "MnGa4", "space_group": "Im-3m", "property": "sound speeds, the Debye temperature, and rough estimates of the thermal conductivity", "method": {"name": "Christoffel's equation for sound, starting from the crystal as relaxed in optB86b-vdW", "program": "VASP 6.6.1", "run_in": "optB86b-vdW", "by_quantity": ["Debye temperature, longitudinal speed of sound, transverse speed of sound: optB86b-vdW, from the elastic constants"], "in_general": "The elastic constants, from strained cells in the ground state's own method, give the speeds and the Debye temperature. Cahill's model gives the conductivity of a glass, and Slack's formula a rough one for the crystal, with no scattering calculated and the anharmonicity guessed from Poisson's ratio. In our test on 51 measured crystals, with r²SCAN's elastic constants, Slack's was typically off by a factor of 2.6, either way. The ground state's own program gives the stresses. Our own scripts fit the elastic constants to them, and apply the published formulas."}, "structure": {"cell": {"a": 5.566}, "sites": [["Mn", "2a", 0, 0, 0], ["Ga", "8c", 0.25, 0.25, 0.25]], "relaxed_in": "optB86b-vdW", "starting_structure": "a calculated one from the Materials Project"}, "values": {"longitudinal_sound_speed_of_a_polycrystal_in_km/s": 5.3, "shear_sound_speed_of_a_polycrystal_in_km/s": 3.21, "Debye_mean_of_the_sound_speeds_in_km/s": 3.54, "highest_sound_speed_in_any_direction_in_km/s": 5.39, "lowest_sound_speed_in_any_direction_in_km/s": 3.05, "acoustic_impedance_of_a_polycrystal_in_MRayl": 34.1, "Debye_temperature_from_the_elastic_constants_in_K": 408, "least_lattice_thermal_conductivity_at_300_K_by_Cahill's_model_in_W/(m_K)": 0.88, "lattice_thermal_conductivity_at_300_K_by_Slack's_formula_in_W/(m_K)": null}, "notes_on_the_results": {"notes": ["Sound, from the elastic constants by VASP's optB86b-vdW: in a polycrystal 5.30 km/s lengthwise and 3.21 in shear, from a bulk modulus of 92.6 GPa, a shear modulus of 66.1 GPa and a density of 6.43 g/cm³. Its acoustic impedance is 34.1 MRayl.", "The three waves' speeds in km/s are 5.18, 3.31 and 3.31 along a. Over all directions they range from 3.05 to 5.39.", "Debye temperature: 408 K, from a mean speed of 3.54 km/s, which is over the single crystal's directions and weights the slowest waves most.", "Cahill's model gives 0.88 W/(m K) at 300 K for the conductivity that its lattice would have as a glass, which is roughly the least that it could have.", "In optB86b-vdW it is a metal, whose electrons carry and scatter heat, so Slack's estimate is left out."]}, "run_times": {"this_calculation": ["The learned potential PET-OMat, finite-difference Hessian to precondition DFT's relaxation, 3 runs (10 atoms): 1 s each on 4 vCPUs (Intel Xeon), summing to 3 s.", "VASP, optB86b-vdW relaxation in a fixed cell for the elastic constants, 3 runs (10 atoms, 11×11×11 k-mesh, spin-polarised, 1 step): 3.4 to 17 min each on 16 vCPUs (Intel Xeon), summing to 35 min.", "Together these used 9.3 vCPU-hours."]}}